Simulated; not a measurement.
{"formula": "SnS2", "space_group": "P-3m1", "property": "an insulator's optical gap, which is its quasiparticle gap less the exciton's binding", "method": {"name": "G₀W₀ with the Bethe–Salpeter equation, starting from the crystal as relaxed in r²SCAN+rVV10", "program": "dft", "as_run": ["Optical gap by G₀W₀ and the Bethe–Salpeter equation, in the DFT code, from r²SCAN's states on its structure from r²SCAN+rVV10. Spin–orbit coupling, phonons and the ions' screening are left out."], "by_quantity": ["optical gap: G₀W₀ and the Bethe–Salpeter equation, for the lowest exciton, which may be dark or indirect; estimated for the indirect exciton, with the direct one at 2.69 eV"], "in_general": "The lowest singlet exciton's binding energy is taken off G₀W₀'s gap from r²SCAN, which copper can make 1 eV too low. Spin–orbit coupling, phonons and the ions' screening are left out. The result missed 45 measured optical gaps above 3 eV by 0.4 eV on average, against HSE06's 0.8. It was 0.3 eV too high in d⁰ and f⁰ oxides under 5 eV, probably partly because our basis is incomplete, and averaged 0.3 too low above 5 eV. The DFT code calculates the quasiparticle levels and solves the equation. Our own scripts extrapolate both in k-points and basis, subtract the binding from the gap, and use the Wannier–Mott formula for an exciton that is too wide.", "caveats": ["No parameter was fitted to measurement, but r²SCAN is G₀W₀'s usual start here because it came nearest to measured gaps in tests, which may have included this crystal."]}, "notes": ["Optical gap by G₀W₀ and the Bethe–Salpeter equation, in the DFT code, from r²SCAN's states on its structure from r²SCAN+rVV10. Spin–orbit coupling, phonons and the ions' screening are left out."], "values": {"optical_gap_by_G₀W₀_and_the_Bethe–Salpeter_equation_in_eV": "2.3 (estimated for the indirect exciton, with the direct one at 2.69 eV)", "energy_of_the_lowest_direct_exciton_by_G₀W₀_and_the_Bethe–Salpeter_equation_in_eV": 2.69, "excess_of_the_least_direct_gap_over_the_band_gap_by_G₀W₀_before_the_exciton_in_eV": 0.4, "binding_energy_of_the_exciton_that_the_optical_gap_counts_in_eV": 0.29, "band_gap_by_G₀W₀_before_the_exciton_in_eV": 2.59, "is_found_to_have_a_dark_or_weak_lowest_exciton_with_no_bright_line_within_0.4_eV_(counted_as_no_if_its_brightness_isn't_calculated)": false}, "structure": {"cell": {"a": 3.661, "c": 5.965}, "sites": [["Sn", "1a", 0, 0, 0], ["S", "2d", "1/3", "2/3", 0.2455]], "relaxed_in": "r²SCAN+rVV10", "starting_structure": "a measured one from the Crystallography Open Database"}, "notes_on_the_results": {"notes": ["Band gap by G₀W₀: 2.59 eV, indirect, from a point near k = (0.09, 0.09, 0) to a point near k = (0, 0.47, 0.31). The least direct gap is 2.98 eV, at a point near k = (0, 0.46, 0.24). Here k is in the reciprocal axes of the conventional cell.", "On r²SCAN's bands, all moved by one shift, the equation binds the lowest singlet exciton by 0.30 eV below the least direct gap, with an electronic permittivity of 6.14 in the random-phase approximation, after numerical corrections to the 0.30 and 0.29 eV that meshes of 864 and 1575 k-points give. G₀W₀'s own levels, by a run on a coarse mesh, hardly change that.", "The lowest singlet is dark, with an oscillator strength under 0.0001 per nm³. It sets the optical gap all the same, since it can still absorb a little, by itself or with a phonon. The first bright line lies about 293 meV above it.", "Optical gap: 2.30 eV, with a numerical error of about 0.07 eV. That is an estimate of the indirect exciton's energy. Only the direct exciton is calculated, which lies at 2.69 eV, and the indirect one is taken to be bound as strongly. Light makes an indirect exciton only with a phonon, so absorption begins weakly.", "Spin–orbit coupling changes r²SCAN's gap by under 0.02 eV, which isn't included."], "on_the_method": {"caveats": ["Optical gap: 2.30 eV, with a numerical error of about 0.07 eV. That is an estimate of the indirect exciton's energy."], "uncertainty_of_the_calculation": {"optical gap": "0.07 eV"}}}, "run_times": {"this_calculation": ["G₀W₀@r²SCAN quasiparticle energies with their ground state, 6 runs (3 atoms): from 3 s (9 k-points, 170 bands, 100 eV screening cutoff) to 1.9 min (9 k-points, 1,275 bands, 400 eV screening cutoff) on 4 vCPUs (AMD EPYC), summing to 4.0 min.", "r²SCAN+rVV10 single point with band energies (3 atoms, 196 k-points, bands at 28 k-points): 2 s on 4 vCPUs (AMD EPYC).", "r²SCAN single point, 2 runs (3 atoms): 1 s (196 k-points) and 3 s (700 k-points) on 4 vCPUs (Intel Xeon 6975P-C).", "r²SCAN single point with band energies, 7 runs (3 atoms): from 1 s (196 k-points, bands at 5 k-points) to 4 s (700 k-points, bands at 53 k-points) on 4 vCPUs, summing to 17 s.", "r²SCAN DFPT permittivity and Born charges with their ground state (3 atoms, 450 k-points, 576-point k-mesh for the field's response in a reduced basis, 2,688-point k-mesh for the sum of the electric susceptibility): 86 s on 4 vCPUs (Intel Xeon).", "BSE@r²SCAN singlet and triplet excitons with their ground state and RPA screening, 5 runs (3 atoms): from 6 s (100 k-points, 5 valence and 1 conduction band, 56 empty bands in the screening, 50 eV screening cutoff) to 15 min (1,575 k-points, 5 valence and 1 conduction band, 56 empty bands in the screening, 50 eV screening cutoff) on 16 vCPUs, summing to 20 min.", "BSE@G₀W₀@r²SCAN singlet exciton with its quasiparticle energies and ground state (3 atoms, 100 k-points, 5 valence and 1 conduction band, 157 empty bands in the screening, 100 eV screening cutoff): 1.8 min on 16 vCPUs (Intel Xeon).", "r²SCAN+SOC single point with band energies (3 atoms, 196 k-points, with a search for the band edges over many further k-points): 32 s on 4 vCPUs (Intel Xeon 6975P-C).", "Together these used 6.3 vCPU-hours."]}}